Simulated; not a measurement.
{"formula": "CaSeO4", "space_group": "I4_1/a", "property": "Seebeck coefficient against doping and temperature", "of": {"carriers": "holes"}, "method": {"name": "Boltzmann equation at a constant relaxation time, on HSE06's bands with spin–orbit coupling, as our own script fitted them to its levels and r²SCAN's", "program": "The DFT code and BoltzTraP2 26.3.1", "known_error": "In our only tests with gaps over 1 eV in r²SCAN, on three oxides and TiCoSb, whose gaps reach 2.2 eV, it fell short of all 14 measured coefficients, typically by a third."}, "notes": ["BoltzTraP2 interpolated the bands from 117 k-points that symmetry leaves distinct, and misses further points near the edges by about 1 meV.", "Each mass is that of one parabolic band with as many holes and the same conductivity or Seebeck coefficient.", "The values without an axis are for grains of all orientations side by side.", "While one sign of carrier conducts, the coefficient depends on how the relaxation time changes with energy, and not on its length. The second set of values has scattering in proportion to the density of states, which in doped crystals missed measurements by more, nearly always falling short, and sometimes had the wrong sign.", "Doping only moves the Fermi level in the static crystal's bands, which is crude at 10²¹ per cm³. Phonon drag and polarons are left out, and whether the crystal can be so doped or so heated isn't calculated.", "The remaining notes are on the crystal's structure and ground state.", "The gap in r²SCAN is typically 20 to 30% too narrow, by our tests."], "caution": "Some of these results are doubtful; see the notes after them.", "values": {"net_doping_per_cm3": [1e+18, 1e+19, 1e+20, 1e+21], "seebeck_coefficient_microvolt_per_K": {"300 K": [812, 614, 416, 218], "600 K": [861, 663, 464, 265], "900 K": [895, 696, 498, 300]}, "seebeck_coefficient_with_scattering_by_density_of_states_microvolt_per_K": {"300 K": [790, 592, 394, 201], "600 K": [855, 657, 459, 261], "900 K": [896, 698, 500, 302]}, "seebeck_coefficient_by_axis_microvolt_per_K": {"a": {"300 K": [804, 605, 407, 211], "600 K": [859, 661, 462, 264], "900 K": [890, 691, 493, 294]}, "c": {"300 K": [834, 636, 437, 235], "600 K": [865, 667, 468, 268], "900 K": [905, 707, 508, 310]}}, "conductivity_over_relaxation_time_1e18_per_ohm_m_s": {"300 K": [0.0044, 0.044, 0.44, 4.3], "600 K": [0.0034, 0.034, 0.34, 3.3], "900 K": [0.0029, 0.029, 0.28, 2.8]}, "conductivity_over_relaxation_time_by_axis_1e18_per_ohm_m_s": {"a": {"300 K": [0.0048, 0.048, 0.47, 4.5], "600 K": [0.0036, 0.036, 0.36, 3.4], "900 K": [0.0029, 0.029, 0.29, 2.8]}, "c": {"300 K": [0.0037, 0.037, 0.38, 3.8], "600 K": [0.0032, 0.032, 0.32, 3.1], "900 K": [0.0027, 0.027, 0.27, 2.7]}}, "fermi_level_below_the_valence_band_top_eV": {"300 K": [-0.19, -0.13, -0.07, -0.01], "600 K": [-0.43, -0.31, -0.19, -0.06], "900 K": [-0.68, -0.5, -0.32, -0.13]}, "conductivity_mass_in_electron_masses": {"300 K": [6.4, 6.4, 6.4, 6.6], "600 K": [8.2, 8.2, 8.2, 8.5], "900 K": [9.9, 9.9, 9.9, 10]}, "seebeck_mass_in_electron_masses": {"300 K": [12, 12, 12, 11], "600 K": [8.6, 8.6, 8.6, 8.3], "900 K": [7.4, 7.4, 7.4, 7.3]}, "highest_power_factor_over_relaxation_time_1e10_W_per_m_K2_s": {"300 K": 20, "600 K": 23, "900 K": 25}, "doping_at_that_power_factor_per_cm3": {"300 K": 1e+21, "600 K": 1e+21, "900 K": 1e+21}, "seebeck_coefficient_at_that_power_factor_microvolt_per_K": {"300 K": 218, "600 K": 265, "900 K": 300}, "gap_of_these_bands_eV": 5.78}, "structure": {"origin_choice": 2, "cell": {"a": 5.055, "c": 11.631}, "sites": [["Ca", "4a", 0, 0.25, 0.125], ["Se", "4b", 0, 0.25, 0.625], ["O", "16f", 0.1319, 0.009, 0.7014]], "relaxed_in": "r²SCAN", "starting_structure": "a calculated one from the Materials Project"}, "ground_state": {"method": "r²SCAN", "program": "dft", "energy_above_hull_meV_per_atom": 0, "magnetic_order": "none"}, "notes_on_the_results": {"notes": ["The holes are so heavy that they may hop rather than move in bands, which the calculation assumes.", "The bands are r²SCAN's, corrected by a fit to HSE06's own levels at 39 k-points. Near the edges the fit misses a point that is left out of it by about 4 meV, on average.", "The bands have a gap of 5.78 eV, against a gap of 4.46 eV in r²SCAN with spin–orbit coupling.", "Within 0.3 eV of their top, the valence bands have maxima at a point near k = (0.12, 0.25, 0.01) (4 valleys), at Γ (one valley, 0.05 eV lower), at a point near k = (0.21, 0.12, 1) (4 valleys, 0.24 eV lower) and at a point near k = (0.13, 0.2, 1) (4 valleys, 0.28 eV lower). Here k is in the reciprocal axes of the conventional cell. Valleys with a barrier of under 15 meV between them count as one.", "The highest power factor is sought among the dopings of 10¹⁷ to 10²¹ per cm³ that give the coefficient the carriers' own sign, and leave the Fermi level within 0.5 eV of the gap. At 300, 600 and 900 K it is still rising at one of those limits."]}, "run_times": {"this_property": ["r²SCAN+SOC single point with band energies, 5 runs (12 atoms, 75 k-points): from 7 s (bands at 8 k-points) to 19 s (bands at 80 k-points) on 16 vCPUs (AMD EPYC), summing to 55 s.", "Gaussian-process model of a hybrid's correction to the bands, 3 runs: 1 to 2 s each on 4 vCPUs (AMD EPYC), summing to 5 s.", "HSE06+SOC single point with band energies, 2 runs (12 atoms, 32 k-points, light settings): 49 s (bands at 18 k-points) and 53 s (bands at 13 k-points) on 16 vCPUs (AMD EPYC).", "BoltzTraP2, band interpolation and Boltzmann transport (12 atoms, 11 bands, 117 irreducible k-points): 6 s on 4 vCPUs (AMD EPYC).", "BoltzTraP2, band interpolation and search for valleys (12 atoms, 11 bands, 117 irreducible k-points): 3 s on 4 vCPUs (AMD EPYC).", "Together these used 43 vCPU-minutes."]}}